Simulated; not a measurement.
{"formula": "Rb3Mg2MnCl9", "space_group": "P-3m1", "property": "magnetic ground state among collinear orders", "method": {"name": "r²SCAN+U+rVV10 (U = 1.7 eV on Mn)", "program": "dft", "known_error": "On oxides and halides with a U in our tests, it told rightly whether a magnet has a net moment or is an antiferromagnet in 158 of 184, missed measured ordered moments by 0.3 μB on average, and gave an order to 10 of 11 that really have none. Its competing phases and elements may have used any of our builds. Put on one zero, their energies agreed within 0.13 meV per atom in nine of ten, but about one magnetic run in fifty ended in another state."}, "notes": ["The moments are spins alone, and a site's is that within a sphere whose radius is about 0.4 of its atom's shortest bond.", "In our tests on five chlorides and bromides, the gap in r²SCAN with a U was up to 1.5 eV too narrow.", "The nearest spins form triangles, whose three spins can't all be opposed. So a non-collinear order, which this search leaves out, may be lower."], "caution": "Some of these results are doubtful; see the notes after them.", "values": {"magnetic_order": "antiferromagnetic", "kind_of_order_is_decided_in_this_method": true, "net_moment_μB_per_formula_unit": 0.0, "site_moments_μB": {"Mn": [4.48, -4.48]}, "list_of_orders": [{"order": "the ground state's order (spins opposed in 2/3 of the Mn–Mn pairs at 7.06 Å and all at 8.65 Å)", "energy_meV_per_magnetic_atom": -1.5}, {"order": "spins opposed in 2/3 of the Mn–Mn pairs at 7.06 Å and none at 8.65 Å", "energy_meV_per_magnetic_atom": -1.5}, {"order": "spins opposed in none of the Mn–Mn pairs at 7.06 Å and all at 8.65 Å", "energy_meV_per_magnetic_atom": -0.1}, {"order": "parallel spins", "energy_meV_per_magnetic_atom": 0}]}, "structure": {"cell": {"a": 7.059, "c": 8.645}, "sites": [["Rb", "1a", 0, 0, 0], ["Rb", "2d", "1/3", "2/3", 0.3341], ["Mg", "2d", "1/3", "2/3", 0.8354], ["Mn", "1b", 0, 0, 0.5], ["Cl", "3e", 0.5, 0, 0], ["Cl", "6i", 0.1678, 0.8322, 0.6684]], "relaxed_in": "r²SCAN+U+rVV10 (U = 1.7 eV on Mn)", "starting_structure": "a calculated one from the Alexandria database"}, "ground_state": {"method": "r²SCAN+U+rVV10", "program": "dft", "energy_above_hull_meV_per_atom": 2}, "notes_on_the_results": {"notes": ["By their coarse meshes of k-points, the list's energies can be several meV off.", "Spins are opposed in 2/3 of the Mn–Mn pairs at 7.06 Å and in all at 8.65 Å. The spins form alternating (011) layers, 5.0 Å apart. With its spins parallel, the net moment is 5.00 μB per formula unit, which counts the spin outside the spheres too. The spins lie 7.1 Å or more apart and hardly couple, so they would be paramagnetic at all but the lowest temperatures.", "This is the lowest state found from four collinear starts. The list's distances and energies, per Mn, are from rougher runs with fewer k-points, on the structure relaxed from parallel spins. With the full k-points, and relaxed only where that promised a gain, this state lies 1.5 meV per Mn below parallel spins. Relaxing this order promised next to no gain, so its structure is the one to which the parallel start relaxed."]}}